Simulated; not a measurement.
{"formula": "Ag2Ge3Te4", "space_group": "C2/m", "property": "band gap", "method": {"name": "HSE06, without phonons or spin–orbit coupling, but for the values that name the coupling", "program": "dft", "known_error": "In our tests on 80 compounds of Cu or Ag, HSE06 missed the measured gap by 0.35 eV on average, and was usually too narrow."}, "notes": ["HSE06's band edges were sought on its k-mesh, at points where the ground state's bands lie at or near their edges, and where its own levels pointed to a narrower gap. So a place that symmetry doesn't fix is usually taken from those bands, and is only rough.", "The change that spin–orbit coupling makes to the gap is from HSE06 made self-consistent with it.", "Coordinates of k are in the reciprocal axes of the conventional cell."], "values": {"band_gap_eV": 0.64, "gap_type": "indirect", "valence_top_at": "near k = (1, 0.44, −0.5)", "conduction_bottom_at": "zone-boundary point k = (0, 0, 0.5)", "least_direct_gap_eV": 1.11, "least_direct_gap_at": "zone-boundary point k = (0, 0, 0.5)", "band_gap_with_spin_orbit_eV": 0.63, "least_direct_gap_with_spin_orbit_eV": 1.07}, "structure": {"cell": {"a": 13.888, "b": 4.369, "c": 9.815, "beta": 126.91}, "sites": [["Ag", "4i", 0.3046, 0, 0.6082], ["Ge", "2a", 0, 0, 0], ["Ge", "4i", 0.37, 0, 0.2276], ["Te", "4i", 0.0489, 0, 0.3427], ["Te", "4i", 0.3215, 0, 0.9119]], "relaxed_in": "r²SCAN+rVV10", "starting_structure": "a calculated one from the Alexandria database"}, "ground_state": {"method": "r²SCAN+rVV10", "program": "dft", "energy_above_hull_meV_per_atom": 101, "band_gap_eV": 0.38, "band_gap_with_spin_orbit_eV": 0.38, "magnetic_order": "none"}, "run_times": {"this_property": ["HSE06 single point with band energies, 2 runs (9 atoms): 16 s (24 k-points, bands at 3 k-points) and 31 s (72 k-points, bands at 10 k-points) on 16 vCPUs (AMD EPYC).", "HSE06 single point (9 atoms, 72 k-points): 18 s on 16 vCPUs (AMD EPYC).", "HSE06+SOC single point with band energies (9 atoms, 24 k-points, bands at 3 k-points): 1.9 min on 16 vCPUs (AMD EPYC).", "Together these used 49 vCPU-minutes."]}}